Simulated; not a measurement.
{"formula": "Na3Si17", "space_group": "Fd-3m", "property": "sound speeds, the Debye temperature, and rough estimates of the thermal conductivity", "method": {"name": "Christoffel's equation for sound, starting from the crystal as relaxed in PBE", "program": "dft", "in_general": "The elastic constants, from strained cells in the ground state's own method, give the speeds and the Debye temperature. Cahill's model gives the conductivity of a glass, and Slack's formula a rough one for the crystal, with no scattering calculated and the anharmonicity guessed from Poisson's ratio. In our test on 51 measured crystals, with r²SCAN's elastic constants, Slack's was typically off by a factor of 2.6, either way. The ground state's own program gives the stresses. Our own scripts fit the elastic constants to them, and apply the published formulas."}, "caution": "Some of these results are doubtful; see the notes after them.", "structure": {"origin_choice": 2, "cell": {"a": 14.785}, "sites": [["Na", "8a", 0.125, 0.125, 0.125], ["Na", "16d", 0.5, 0.5, 0.5], ["Si", "8b", 0.375, 0.375, 0.375], ["Si", "32e", 0.282, 0.282, 0.282], ["Si", "96g", 0.0674, 0.0674, 0.8712]], "relaxed_in": "PBE", "starting_structure": "a measured one from the Crystallography Open Database"}, "values": {"longitudinal_sound_speed_of_a_polycrystal_in_km/s": null, "shear_sound_speed_of_a_polycrystal_in_km/s": null, "Debye_mean_of_the_sound_speeds_in_km/s": null, "highest_sound_speed_in_any_direction_in_km/s": null, "lowest_sound_speed_in_any_direction_in_km/s": null, "acoustic_impedance_of_a_polycrystal_in_MRayl": null, "Debye_temperature_from_the_elastic_constants_in_K": null, "least_lattice_thermal_conductivity_at_300_K_by_Cahill's_model_in_W/(m_K)": null, "lattice_thermal_conductivity_at_300_K_by_Slack's_formula_in_W/(m_K)": null}, "notes_on_the_results": {"notes": ["Sound, from the elastic constants by the DFT code's PBE: there are no speeds to give.", "Stiffness: a strain of about 2% moves atoms by up to 0.48 Å, too far for the stresses to be taken as linear in it, so there are no reliable elastic constants. The crystal is very soft along that motion, or unstable. Atoms of the site Na1 move furthest, one of them roughly along b, under the strain ε₂ = +2%, ε₅ = −3%.", "A linear fit to the stresses all the same gives, in GPa, C₁₁ = 131, C₁₂ = 44.5, C₄₄ = 43.7 (atoms relaxed under strains of about 2%). Hill's mean of those gives a bulk modulus of 73.5 GPa and a shear modulus of 43.6 GPa. These numbers may be far off, and don't count as results."]}, "run_times": {"this_calculation": ["PBE relaxation in a fixed cell for the elastic constants, 2 runs (40 atoms, 7×7×7 k-mesh): 1.7 min (8 steps) and 3.6 min (13 steps) on 16 vCPUs (AMD EPYC)."]}}